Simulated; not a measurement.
{"formula": "ScAu8Al2", "space_group": "C2/m", "property": "optical response and colour of a metal", "method": {"name": "r²SCAN", "program": "dft", "known_error": "In our tests on 21 metals, its reflectance near 633 nm missed the measured one by 4 percentage points in the median, but by 19 to 28 in copper, TiN and AuAl₂, and in an earlier test by 38 in VN."}, "notes": ["The spectrum is that of independent particles, without local fields or spin–orbit coupling. The free electrons' damping isn't calculated, but taken as 0.1 eV. The transitions between bands are smeared by 0.1 eV, and their lifetimes, which would smooth peaks and dips, are left out.", "A reflectance is a flat surface's at normal incidence, and the colour is that of its mirror reflection in daylight. They and ε are means over polarisations. The film is free-standing and has that mean ε, and the sunlight is AM1.5G. The sphere is far smaller than the wavelength, and a value for a range is a mean over photon energy.", "r²SCAN puts the filled d bands of Au too high, so any transitions from them begin too low, in a true metal by some tenths of an eV.", "The lowest plasmon is taken as the first energy at which ε₁ rises through zero with an ε₂ under 2, or under 5 if that zero is sharp."], "values": {"unscreened_plasma_energy_of_free_electrons_eV": 4.47, "least_unscreened_plasma_energy_over_polarisations_eV": 3.86, "polarisation_of_plasmon_and_onset": "in the direction in which the crystal conducts best", "lowest_plasmon_eV": null, "interband_onset_eV": null, "reflectance_percent": {"450 nm": 61, "550 nm": 66, "633 nm": 66, "650 nm": 66}, "permittivity_at_633_nm": {"ε1": -10, "ε2": 26}, "interband_ε2": {"0.5 eV": 92, "0.75 eV": 66, "1 eV": 51, "1.25 eV": 39, "1.5 eV": 33, "2 eV": 25, "3 eV": 12, "5 eV": 6.1}, "plasmonic_quality_−ε1/ε2_at_633_nm": 0.39, "colour_CIELAB": {"L*": 85, "a*": -1, "b*": 4, "C*": 4}, "sunlight_absorbed_by_an_opaque_piece_percent": 32, "daylight_through_a_10_nm_film_percent": 19, "width_of_hyperbolic_range_eV": 0.0, "absorption_of_a_small_sphere_in_water_um2_per_um3": {"400 to 700 nm": 15, "700 to 1350 nm": 3.6}, "mean_interband_ε2_from_800_to_2500_nm": 53}, "structure": {"cell": {"a": 14.519, "b": 4.118, "c": 6.608, "beta": 107.84}, "sites": [["Sc", "2a", 0, 0, 0], ["Au", "4i", 0.112, 0, 0.4663], ["Au", "4i", 0.1792, 0, 0.92], ["Au", "4i", 0.355, 0, 0.7938], ["Au", "4i", 0.4578, 0, 0.2726], ["Al", "4i", 0.2784, 0, 0.3406]], "relaxed_in": "r²SCAN", "starting_structure": "a calculated one from the Alexandria database"}, "ground_state": {"method": "r²SCAN", "program": "dft", "energy_above_hull_meV_per_atom": 52, "magnetic_order": "none"}, "notes_on_the_results": {"notes": ["The free electrons' plasma energy is 4.47 eV (5.0 at 50° from a, 4.5 along b and 3.9 at 32° from c). The plasmon is given for light polarised in the direction in which the crystal conducts best. That polarisation's ε₁ first rises through zero at 7.77 eV, but with an ε₂ of 3.8 that is too damped to count as a plasmon. With such a loss a zero counts only if its width is under a fifth of its energy, and this one's width is more than that energy. That polarisation has no plasmon up to 22 eV.", "For light polarised in the direction in which the crystal conducts best, the ε₂ of the transitions between bands is already over 1 at 0.3 eV, the lowest energy that is looked at, so no onset is given.", "At 633 nm, depending on the polarisation, the reflectance runs from 63 to 68%, a contrast of 5 points.", "The absorption of a small sphere of it in water has no strong, clear peak between 0.5 and 5 eV, but rises to 76 μm² per μm³ by 5 eV. The sphere's plasmon needs ε₁ near −3.5 and a small ε₂.", "From 7.77 eV to 8 eV, the highest that is looked at, ε₁ is negative for one polarisation and positive for another, and that is the widest of several such stretches. But to count as hyperbolic it has to be larger in size than ε₂ in both, and no such range is 0.05 eV wide. Within that stretch it comes nearest at 7.99 eV, where ε is −0.39 + 3.7i at 24° from c and 0.12 + 3.8i at 42° from a."]}, "run_times": {"this_property": ["r²SCAN single point with independent-particle optics (11 atoms, 360 k-points, 180-point k-mesh for the optics, 147 bands, k·p interpolation between the k-points): 46 s on 16 vCPUs (AMD EPYC)."]}}